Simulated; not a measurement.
{"formula": "LaAg2Zn3", "space_group": "Cmcm", "property": "electric field gradients and quadrupole couplings", "method": {"name": "r²SCAN", "program": "dft", "known_error": "In our tests on 74 crystals, 83 quadrupole couplings of various elements lay typically 10% from the measured ones, and within 25% four times in five, though small ones can be far off."}, "notes": ["The gradients are for atoms at rest. Vzz is the tensor's principal value of largest size. A coupling is the size of eQVzz/h, for the isotope's tabulated quadrupole moment Q (Stone, IAEA, INDC(NDS)-0833, 2021). A site's number counts its element's sites in the structure's order."], "caution": "Some of these results are doubtful; see the notes after them.", "values": {"sites": {"La": {"Vzz_1e21_V_per_m2": -4.03, "asymmetry": 0.39, "Vzz_axis": "along a", "isotope": "139La", "quadrupole_coupling_size_MHz": 20.1, "highest_NQR_line_MHz": 4.24}, "Ag": {"Vzz_1e21_V_per_m2": -3.56, "asymmetry": 0.54}, "Zn1": {"Vzz_1e21_V_per_m2": -1.75, "asymmetry": 0.54, "isotope": "67Zn", "quadrupole_coupling_size_MHz": 5.15, "highest_NQR_line_MHz": 1.47}, "Zn2": {"Vzz_1e21_V_per_m2": -4.65, "asymmetry": 0.17, "isotope": "67Zn", "quadrupole_coupling_size_MHz": 13.7, "highest_NQR_line_MHz": 4.09}}}, "structure": {"cell": {"a": 9.914, "b": 8.476, "c": 5.61}, "sites": [["La", "4c", 0, 0.178, 0.25], ["Ag", "8e", 0.2795, 0, 0], ["Zn", "4c", 0, 0.5602, 0.25], ["Zn", "8g", 0.1665, 0.7792, 0.25]], "relaxed_in": "r²SCAN", "starting_structure": "a calculated one from the Alexandria database"}, "ground_state": {"method": "r²SCAN", "program": "dft", "energy_above_hull_meV_per_atom": 59, "magnetic_order": "none"}, "notes_on_the_results": {"notes": ["At Ag, Zn1 and Zn2, a coarser mesh of k-points may change the gradient by up to a quarter, or by 0.04 × 10²¹ V/m² where it is small.", "The remaining notes are on the crystal's structure and ground state.", "The crystal lies 59 meV per atom above another structure of this formula, one from OQMD in space group P6/mmm."]}, "run_times": {"this_property": ["r²SCAN single point with electric field gradients (12 atoms, 768 k-points): 34 s on 16 vCPUs (Intel Xeon).", "r²SCAN single point with electric field gradients (12 atoms, 360 k-points): 68 s on 4 vCPUs (Intel Xeon).", "Together these used 14 vCPU-minutes."]}}